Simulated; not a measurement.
{"formula": "BaCdPF", "space_group": "P4/nmm", "property": "lattice thermal conductivity", "of": {"temperature_K": 300}, "method": {"name": "the phonons' Boltzmann equation with three-phonon, four-phonon and isotope scattering, and wave-like tunnelling between branches, on forces from r²SCAN", "program": "The DFT code, phono3py 4.13 and FourPhonon 1.3, with our own scripts for the force constants", "known_error": "In our test of r²SCAN near 300 K on 44 crystals that are bonded in three dimensions, it lay typically 13% above single crystals' measured values and 50% above polycrystals', and one in ten was off by a factor of 2."}, "notes": ["The crystal is taken as perfectly ordered, and any mixing of its elements on one kind of site, as in a solid solution, would usually lower the conductivity, and greatly if their masses differ widely.", "The conductivity is a mean over directions, for the perfect lattice as it is at 0 K, whether or not that survives to this temperature.", "The force constants were fitted to the forces in 90 randomly displaced supercells, with Born charges found by perturbation theory with r²SCAN.", "The strongest bonds set the cubic forces' share, which says little of a loosely held atom.", "The carriers' medians are weighted by the heat that each mode carries, and that of the free path needn't be the product of the other two. These medians follow whichever modes still carry the heat, so more scattering can raise them.", "Branches are counted from the lowest at each wavevector.", "The phonons' mesh has 1,183 wavevectors, and a listed mode's share of the heat is that of all its equivalent wavevectors together. The modes nearest Γ also stand for the longer waves that the mesh misses, so their shares, and those of the lowest frequencies, depend on the mesh.", "Tunnelling between branches is in the conductivity, and is left out of the shares of the heat and of the medians.", "Wavevectors q are in the reciprocal axes of the conventional cell.", "The remaining notes are on the crystal's structure and ground state.", "The gap in r²SCAN is typically 20 to 30% too narrow, by our tests."], "structure": {"origin_choice": 2, "cell": {"a": 4.347, "c": 9.529}, "sites": [["Ba", "2c", 0.25, 0.25, 0.3419], ["Cd", "2a", 0.75, 0.25, 0], ["P", "2c", 0.25, 0.25, 0.831], ["F", "2b", 0.75, 0.25, 0.5]], "relaxed_in": "r²SCAN", "starting_structure": "a calculated one from the Materials Project"}, "values": {"conductivity_W_per_m_K": 4.3, "conductivity_by_axis_W_per_m_K": {"a": 5.1, "b": 5.1, "c": 2.8}, "isotopically_pure_conductivity_W_per_m_K": 4.3, "conductivity_in_100_nm_grains_W_per_m_K": 2.9, "conductivity_by_axis_within_one_100_nm_grain_W_per_m_K": {"a": 3.5, "b": 3.5, "c": 1.6}, "frequency_below_which_heat_is_carried_in_100_nm_grains_cm-1": {"50%": 59, "90%": 117}, "percent_of_heat_by_the_lowest_three_branches_in_100_nm_grains": 55, "lattice_thermal_diffusivity_mm2_per_s": 2.5, "isochoric_heat_capacity_MJ_per_m3_K": 1.74, "heat_carriers": {"median_free_path_nm": 31, "median_speed_km_per_s": 2.0, "median_lifetime_ps": 14, "percent_of_heat_capacity_that_carries_half_the_heat": 1.6}, "frequency_below_which_heat_is_carried_cm-1": {"50%": 49, "90%": 103}, "percent_of_heat_by_frequency_cm-1": {"0 to 25": 16, "25 to 50": 36, "50 to 75": 26, "75 to 100": 12, "100 to 125": 5, "125 to 150": 0, "150 to 175": 0, "175 to 200": 1, "200 to 225": 2, "over 225": 3}, "percent_of_heat_by_branch": {"1": 22, "2": 17, "3": 28, "4": 4, "5": 7, "6": 5, "7 to 24": 18}, "modes_that_carry_the_most_heat": [{"branch": 3, "at": "q = (1/13, 0, 0)", "equivalent_wavevectors": 4, "frequency_cm-1": 26, "speed_km_per_s": 4.3, "lifetime_ps": 81, "percent_of_heat": 5.7}, {"branch": 3, "at": "q = (0, 0, 1/7)", "equivalent_wavevectors": 2, "frequency_cm-1": 18, "speed_km_per_s": 3.5, "lifetime_ps": 210, "percent_of_heat": 3.7}, {"branch": 3, "at": "q = (1/13, 0, 1/7)", "equivalent_wavevectors": 8, "frequency_cm-1": 32, "speed_km_per_s": 4.0, "lifetime_ps": 31, "percent_of_heat": 3.0}, {"branch": 1, "at": "q = (1/13, 0, 1/7)", "equivalent_wavevectors": 8, "frequency_cm-1": 16, "speed_km_per_s": 2.0, "lifetime_ps": 97, "percent_of_heat": 2.3}, {"branch": 3, "at": "q = (1/13, 1/13, 0)", "equivalent_wavevectors": 4, "frequency_cm-1": 33, "speed_km_per_s": 3.8, "lifetime_ps": 50, "percent_of_heat": 2.3}, {"branch": 1, "at": "q = (1/13, 0, 0)", "equivalent_wavevectors": 4, "frequency_cm-1": 12, "speed_km_per_s": 2.0, "lifetime_ps": 120, "percent_of_heat": 1.8}, {"branch": 3, "at": "q = (1/13, 1/13, 1/7)", "equivalent_wavevectors": 8, "frequency_cm-1": 38, "speed_km_per_s": 3.7, "lifetime_ps": 23, "percent_of_heat": 1.7}, {"branch": 2, "at": "q = (1/13, 1/13, 0)", "equivalent_wavevectors": 4, "frequency_cm-1": 23, "speed_km_per_s": 2.5, "lifetime_ps": 63, "percent_of_heat": 1.2}], "heat_capacity_weighted_anharmonic_linewidth_percent_of_frequency": 2.1, "cubic_forces_at_classical_thermal_displacements_percent_of_harmonic": 22, "four_phonon_percent_of_heat_carrying_phonons_scattering": 10, "tunnelling_percent_of_conductivity": 3}, "ground_state": {"method": "r²SCAN", "program": "dft", "energy_above_hull_meV_per_atom": 0, "magnetic_order": "none"}, "notes_on_the_results": {"notes": ["The conductivity would be 13% higher without four-phonon scattering, and 4% lower in the relaxation-time approximation.", "Our own correction for the longest sound waves, which phono3py's mesh samples poorly, gives 10% of the conductivity.", "The grains' walls are taken to scatter every phonon. The conductivity in grains includes 0.14 W/(m K) of tunnelling, which was calculated again with the walls' scattering added to the modes' widths. The values by axis within one grain include tunnelling.", "Tunnelling isn't calculated again for the mean values without four-phonon scattering and with one isotope of each element, but is held at 0.14 W/(m K).", "By the fitted force constants, the lowest optical mode at Γ is 56 cm⁻¹, moving the atoms mostly perpendicular to c, with 50% of its kinetic energy on Cd and 42% on Ba; and the lowest mode of the waves that double the cell, at Z, is 37 cm⁻¹, moving the atoms mostly perpendicular to c, with 81% of its kinetic energy on Cd and 14% on P. Under 40 cm⁻¹ the fit can be off by tens of cm⁻¹, and can hide a weak instability. A mode can be low because its atoms are heavy, so these shares needn't show which atom is held most loosely.", "A separate calculation of its harmonic spectrum, by frozen waves, found no imaginary mode at its own wavevectors."]}, "run_times": {"this_property": ["Drawing of randomly displaced supercells: 1 s on 4 vCPUs (AMD EPYC).", "r²SCAN single point, 48 runs: from 8 s (40 atoms, 2×2×2 k-mesh) to 24 s (40 atoms, 3×3×3 k-mesh) on 16 vCPUs (AMD EPYC), summing to 8.7 min.", "r²SCAN single point, 46 runs: from 16 s (24 atoms, 12 k-points) to 33 s (32 atoms, 12 k-points) on 4 vCPUs (AMD EPYC), summing to 17 min.", "r²SCAN DFPT permittivity and Born charges with their ground state (8 atoms, 128 k-points, 432-point k-mesh for the density and further k-points of its own for the field's response): 40 s on 16 vCPUs (AMD EPYC).", "phono3py and FourPhonon, phonon Boltzmann transport with three-phonon scattering and randomly sampled four-phonon processes, after a fit of force constants to given forces (8 atoms, 1,183 three-phonon q-points): 4.4 min on 16 vCPUs (AMD EPYC).", "Together these used 4.8 vCPU-hours."]}}